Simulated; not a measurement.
{"formula": "BaBiO3", "space_group": "P2_1/c", "property": "Seebeck coefficient against doping and temperature", "of": {"carriers": "holes"}, "method": {"name": "Boltzmann equation at a constant relaxation time, on HSE06's bands with spin–orbit coupling, as our own script fitted them to its levels and r²SCAN's", "program": "The DFT code and BoltzTraP2 26.3.1", "known_error": "In our tests on 16 doped crystals with gaps under 1 eV in r²SCAN, it missed 66 measured coefficients by 20 μV/K in the median, and nine in ten by under 70. Our checks add no k-points between the lines that a note describes, so a value can occasionally be off by several times what they show, above all where many bands cross near an edge, as in a supercell."}, "notes": ["The undoped values hang on the gap, and the coefficient above all on the assumption that electrons and holes have the same relaxation time. At 300 K they hold only for a perfect crystal, since a real one's defects can outnumber so few carriers.", "Each mass is that of one parabolic band with as many holes and the same conductivity or Seebeck coefficient. Those are of the holes alone, and count the undoped crystal's own among them.", "The values without an axis are for grains of all orientations side by side. In so low a symmetry the axes are the conductivity's principal ones, which are found anew at each doping and temperature.", "While one sign of carrier conducts, the coefficient depends on how the relaxation time changes with energy, and not on its length. The second set of values has scattering in proportion to the density of states, which in doped crystals missed measurements by more, nearly always falling short, and sometimes had the wrong sign.", "The highest power factor is sought among the dopings of 10¹⁷ to 10²¹ per cm³ that give the coefficient the carriers' own sign, and leave the Fermi level within 0.5 eV of the gap.", "Doping only moves the Fermi level in the static crystal's bands, which is crude at 10²¹ per cm³. Phonon drag and polarons are left out, and whether the crystal can be so doped or so heated isn't calculated."], "caution": "Some of these results are doubtful; see the notes after them.", "structure": {"cell": {"a": 6.2, "b": 6.154, "c": 10.645, "beta": 125.31}, "sites": [["Ba", "4e", 0.243, 0.0103, 0.7491], ["Bi", "2a", 0, 0, 0], ["Bi", "2d", 0.5, 0, 0.5], ["O", "4e", 0.1871, 0.2455, 0.461], ["O", "4e", 0.2127, 0.7295, 0.4616], ["O", "4e", 0.3103, 0.0071, 0.2395]], "relaxed_in": "r²SCAN", "starting_structure": "a measured one from the Crystallography Open Database"}, "values": {"net_doping_per_cm3": [1e+18, 1e+19, 1e+20, 1e+21], "seebeck_coefficient_microvolt_per_K": {"300 K": [627, 429, 232, 62], "600 K": [560, 491, 295, 103], "900 K": [-42, 375, 325, 129]}, "seebeck_coefficient_with_scattering_by_density_of_states_microvolt_per_K": {"300 K": [615, 417, 219, 66], "600 K": [-184, 460, 290, 110], "900 K": [-315, -114, 311, 138]}, "seebeck_coefficient_by_axis_microvolt_per_K": {"best conducting": {"300 K": [618, 419, 222, 52], "600 K": [594, 479, 282, 94], "900 K": [-59, 358, 315, 122]}, "second": {"300 K": [620, 421, 223, 52], "600 K": [543, 479, 283, 94], "900 K": [48, 405, 314, 121]}, "third": {"300 K": [723, 524, 323, 93], "600 K": [517, 556, 357, 132], "900 K": [-127, 354, 367, 153]}}, "conductivity_over_relaxation_time_1e18_per_ohm_m_s": {"300 K": [0.048, 0.48, 4.8, 46], "600 K": [0.054, 0.47, 4.7, 45], "900 K": [0.39, 0.57, 4.6, 44]}, "conductivity_over_relaxation_time_by_axis_1e18_per_ohm_m_s": {"best conducting": {"300 K": [0.068, 0.68, 6.7, 54], "600 K": [0.067, 0.61, 6.0, 52], "900 K": [0.48, 0.67, 5.5, 50]}, "second": {"300 K": [0.065, 0.65, 6.4, 52], "600 K": [0.067, 0.58, 5.7, 50], "900 K": [0.38, 0.66, 5.3, 48]}, "third": {"300 K": [0.012, 0.12, 1.3, 32], "600 K": [0.028, 0.23, 2.4, 34], "900 K": [0.31, 0.37, 2.9, 35]}}, "undoped_seebeck_coefficient_microvolt_per_K": {"300 K": -354, "600 K": -162, "900 K": -115}, "undoped_seebeck_coefficient_with_scattering_by_density_of_states_microvolt_per_K": {"300 K": -949, "600 K": -468, "900 K": -315}, "undoped_seebeck_coefficient_by_axis_microvolt_per_K": {"best conducting": {"300 K": -402, "600 K": -182, "900 K": -129}, "second": {"300 K": -2, "600 K": -10, "900 K": -31}, "third": {"300 K": -740, "600 K": -314, "900 K": -191}}, "undoped_conductivity_over_relaxation_time_1e18_per_ohm_m_s": {"300 K": 4e-05, "600 K": 0.033, "900 K": 0.41}, "undoped_conductivity_over_relaxation_time_by_axis_1e18_per_ohm_m_s": {"best conducting": {"300 K": 5.5e-05, "600 K": 0.043, "900 K": 0.5}, "second": {"300 K": 3.7e-05, "600 K": 0.031, "900 K": 0.39}, "third": {"300 K": 2.7e-05, "600 K": 0.026, "900 K": 0.34}}, "undoped_carriers_of_each_sign_per_cm3": {"300 K": 240000000000000.0, "600 K": 2.2e+17, "900 K": 2.8e+18}, "fermi_level_below_the_valence_band_top_eV": {"300 K": [-0.13, -0.07, -0.01, 0.12], "600 K": [-0.3, -0.19, -0.06, 0.12], "900 K": [-0.4, -0.31, -0.13, 0.11]}, "conductivity_mass_in_electron_masses": {"300 K": [0.58, 0.58, 0.59, 0.61], "600 K": [0.6, 0.6, 0.6, 0.62], "900 K": [0.62, 0.62, 0.62, 0.64]}, "seebeck_mass_in_electron_masses": {"300 K": [2.8, 2.8, 2.7, 2.1], "600 K": [2.3, 2.3, 2.3, 1.9], "900 K": [2.0, 2.0, 2.0, 1.7]}, "highest_power_factor_over_relaxation_time_1e10_W_per_m_K2_s": {"300 K": 29, "600 K": 58, "900 K": 81}, "doping_at_that_power_factor_per_cm3": {"300 K": 2e+20, "600 K": 4e+20, "900 K": 6e+20}, "seebeck_coefficient_at_that_power_factor_microvolt_per_K": {"300 K": 162, "600 K": 168, "900 K": 175}, "gap_of_these_bands_eV": 0.6}, "ground_state": {"method": "r²SCAN", "program": "dft", "energy_above_hull_meV_per_atom": 0, "magnetic_order": "none"}, "notes_on_the_results": {"notes": ["The bands are r²SCAN's, corrected by a fit to HSE06's own levels at 48 k-points. Near the edges the fit misses a point that is left out of it by about 3 meV, on average.", "The bands have a gap of 0.60 eV, against a gap of 0.23 eV in r²SCAN with spin–orbit coupling. HSE06 was made self-consistent on a thin k-mesh, which can widen a narrow gap by about 0.05 eV.", "Within 0.3 eV of their top, the valence bands have maxima at the zone-boundary point k = (0.5, 0.5, 0) (one valley, shared by 2 bands). Here k is in the reciprocal axes of the conventional cell. Valleys with a barrier of under 15 meV between them count as one. Where two bands cross, the interpolation can make the crossing look like a valley.", "The sums count the calculated bands' states within 1.2 eV of the band edges, with BoltzTraP2's limit on the Fermi function's argument (fd._FD_XMAX) set to 60. For the second set, our script finds the mean squared velocity at each energy in bins of 0.005 meV, on up to eight randomly shifted k-meshes.", "BoltzTraP2 interpolated the bands from 2,117 k-points that symmetry leaves distinct, and misses further points near the edges by about 2 meV. The crystal's lattice planes lie up to 8.7 Å apart, so each k-point near a band edge was put on a line of 12 across the zone, at right angles to those planes. As a check, the sums were repeated with lines of half as many, and with a Fourier series that is smoother from one line to the next, each time with other random shifts. That changes the given tables of Seebeck coefficients and conductivities by 2% or less, with a coefficient's size taken as at least 86 μV/K and at most 500.", "The undoped crystal's own electrons and holes change the coefficient by 10 μV/K or more up to 10¹⁸ per cm³ at 600 K and up to 10¹⁹ at 900 K, and the second set's often at heavier doping and lower temperature too. Those values, of which some even have their sign reversed, hang on the gap, and on giving electrons and holes the same relaxation time.", "The remaining notes are on the crystal's structure and ground state.", "In r²SCAN, a gap as narrow as this crystal's is often half the real one, or less."]}, "run_times": {"this_property": ["r²SCAN+SOC single point with band energies, 28 runs (20 atoms, 60 k-points): from 15 s (bands at 10 k-points) to 3.5 min (bands at 92 k-points) on 16 vCPUs, summing to 49 min.", "Gaussian-process model of a hybrid's correction to the bands, 4 runs: 2 s each on 4 vCPUs (AMD EPYC), summing to 8 s.", "HSE06+SOC single point with band energies, 4 runs (20 atoms, 12 k-points, light settings): from 75 s (bands at 9 k-points) to 2.0 min (bands at 12 k-points) on 32 vCPUs (AMD EPYC), summing to 6.6 min.", "BoltzTraP2, band interpolation and Boltzmann transport, 3 runs (20 atoms, 4 bands): from 24 s to 49 s (both of those: 2,117 irreducible k-points) on 4 vCPUs (AMD EPYC), summing to 1.9 min.", "BoltzTraP2, band interpolation and search for valleys (20 atoms, 4 bands, 743 irreducible k-points): 15 s on 4 vCPUs (AMD EPYC).", "Together these used 17 vCPU-hours."]}}